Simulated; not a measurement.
{"material": "amorphous SiO₂/largely crystalline HfO₂ with an oxide layer of 50% In and 50% La, at 10.9×10¹⁴ cations/cm²", "family": "thinner and thicker dipole layers between amorphous silica and largely crystalline hafnia", "design": {"dopant": "In", "codopant": "La", "share": 50, "cations": 12}, "added_cations_1e14_per_cm2": {"In": 5.44, "La": 5.44}, "method": "Learned potentials made this structure. NEP89 quenched the two films, and PET-MAD relaxed them, and then, with every mass set to 25 u, melted the middle of the stack at 5000 K, held it at 3200 K for 4.5 ps, cooled it to 1400 K in 9 ps and then to 100 K, and relaxed it. r²SCAN at 500 eV (PAW, Γ point, dipole correction) then relaxed it for up to 12 steps, towards 0.12 eV/Å. Atoms tagged 0 stayed where the potentials put them, and those tagged 2 moved as one body. The undoped stacks' and crystalline oxides' values were calculated beforehand in the DFT code, with the same PAW files. A threshold shift is the vacuum step of a blank, which is the same stack with a layer of HfO₂, less this stack's. The blank's layer has as many cations as this one. What HSE06 adds to the blank is taken from a blank with eight. No cell was tested for whether bonds still join the silica to the hafnia.", "check_against_measurements": "At this dose the method failed its check. With La, Al and Y, mean shifts from the blank were 0.37 V off, where predicting no shift gives 0.29, though the three came out in the measured order. From the stack with no layer, which wasn't the check's zero, they were 0.20 V off. The measured values were interpolated or scaled from other doses, and the other elements and quantities are unchecked at this one. No measured shift was compared for In. Measured with La alone, in other stacks: −55 mV for each 10¹⁴/cm² (Suarez-Segovia et al., IEEE Electron Device Letters), and −0.35 V from a cap of unknown dose (Sato et al., VLSI Symposium 2008).", "limits": "There is no silicon channel, gate metal or fixed charge, and the layer was put at the interface by hand. The potentials have no explicit long-range electrostatics. PET-MAD's energies favour large dipoles more than r²SCAN's do, so it probably exaggerates differences between layers. The slab's free faces can set its gap. The melt's height is fixed by an assumed volume for each oxide, which the added thickness mostly repeats.", "note": "This is one small glass. Its step scatters from glass to glass by 0.6 to 1.2 V, depending on the layer, so only the mean of many is a prediction. A state's shares are as the DFT code divides it among the atoms, and another division would give other shares.", "zero_of_the_shifts": "The blank only adds HfO₂ to HfO₂, which should shift nothing, yet its vacuum step lies 0.41 ± 0.05 V from that of the stack with no layer, for an unknown cause. So the zero of these shifts is unsure by about that much, and those from the blank were mostly more negative than the measured ones.", "threshold_shift_of_all_cells_V": {"mean": -0.712, "standard_error": 0.066, "cells": 126, "mean_from_the_stack_with_no_layer": -0.309}, "r2SCAN": {"vacuum_step_hafnia_less_silica_eV": -1.63, "slab_gap_eV": 3.3, "highest_filled_state_shares": {"Si": 0.04, "O": 0.94, "Hf": 0.0, "La": 0.02, "In": 0.0}, "lowest_empty_state_shares": {"Si": 0.03, "O": 0.57, "Hf": 0.04, "La": 0.05, "In": 0.31}, "threshold_shift_V": -0.167, "largest_force_left_eV_per_angstrom": 0.118, "dopants": {"In": {"effective_coordination_number": 4.73, "oxygen_bond_angstrom": 2.105, "share_of_its_oxygens_on_Si": 0.33, "share_of_its_oxygens_on_Hf": 0.59}, "La": {"effective_coordination_number": 5.54, "oxygen_bond_angstrom": 2.426, "share_of_its_oxygens_on_Si": 0.59, "share_of_its_oxygens_on_Hf": 0.41}}, "Si_O_Si_bridges": 37, "oxygens_on_one_Si": 22, "O_O_bonds": 0}, "structure_from_the_learned_potentials": {"cell_angstrom": [10.5, 10.5, 31.0], "elements": "Si O Si O O O O Si Si Si O Si Si O O O O O Si O O O Si Si O O Si O O Si Si O Si O O O O O Si O O Si O O O O O Si Si O O O O Si Si O O O O O O Si Si O O O O Si O Si O O O Hf Hf O Hf Hf O Hf Hf O O O O O O O O O Hf Hf Hf O O O O O O O Hf Hf Hf Hf O O O O Hf O O O Hf O O Hf O O O O O Hf O O O O O Hf O O O O Hf O Hf Hf Hf Hf O O O O O Hf O O O La O O In O O In La O O In In O O La O O La In O La O O O O La In", "tags": "111110010000110110011101010101100001001110000101001011000001110010111011222111211211211111222111121211121212111112122212112122121112111112111221111111111111111111111111111111", "positions_angstrom": [[6.415, 7.061, 9.682], [9.346, 7.886, 16.722], [9.071, 2.035, 14.117], [3.623, 3.55, 15.289], [7.179, 0.476, 9.938], [4.228, 0.771, 6.172], [3.615, 0.023, 8.526], [10.174, 6.618, 10.259], [8.544, 1.323, 6.288], [1.654, 8.799, 6.792], [7.317, 7.693, 6.269], [6.32, 3.353, 6.324], [6.882, 3.162, 12.441], [4.868, 7.183, 9.237], [10.498, 6.438, 8.713], [5.288, 4.637, 9.187], [5.627, 3.14, 13.533], [3.289, 8.769, 6.623], [4.272, 9.977, 7.141], [6.896, 8.51, 10.092], [0.123, 9.327, 12.614], [7.611, 4.571, 12.787], [1.027, 1.058, 6.003], [5.625, 3.062, 9.399], [3.034, 5.487, 8.189], [3.192, 8.911, 13.132], [7.544, 6.204, 6.912], [9.02, 5.608, 10.786], [8.376, 9.32, 8.152], [5.794, 9.171, 16.01], [2.068, 6.153, 14.995], [3.107, 3.1, 7.298], [0.102, 6.146, 7.133], [7.594, 2.522, 5.739], [7.888, 10.376, 5.872], [7.178, 9.603, 16.777], [9.104, 5.886, 6.605], [1.35, 9.315, 8.334], [5.244, 3.568, 15.12], [9.716, 0.097, 10.17], [0.935, 6.361, 11.293], [2.081, 4.222, 7.833], [1.308, 1.248, 7.609], [0.946, 4.78, 6.826], [2.177, 1.953, 5.225], [9.002, 0.567, 14.848], [8.712, 1.345, 7.932], [6.816, 9.824, 11.03], [7.343, 9.203, 6.872], [6.665, 4.953, 6.331], [0.054, 2.388, 13.649], [1.139, 9.95, 5.745], [8.139, 9.685, 12.03], [4.122, 5.739, 9.348], [8.544, 0.18, 9.056], [5.803, 9.532, 7.264], [6.145, 2.661, 7.802], [0.892, 7.412, 6.484], [7.179, 6.339, 8.49], [1.266, 4.736, 15.152], [1.375, 3.794, 9.23], [9.634, 9.482, 11.348], [2.012, 0.276, 8.72], [4.918, 3.121, 5.487], [7.961, 2.037, 12.905], [10.025, 1.533, 5.643], [1.854, 0.612, 10.266], [7.955, 5.907, 11.977], [4.366, 2.255, 9.917], [3.613, 2.255, 5.998], [6.54, 6.308, 11.17], [5.452, 9.816, 11.843], [1.986, 9.526, 23.926], [8.992, 7.854, 25.056], [0.253, 5.418, 23.448], [0.302, 6.253, 21.584], [9.023, 2.507, 22.872], [3.955, 4.712, 20.066], [9.002, 4.428, 23.954], [1.757, 0.858, 17.914], [5.634, 7.551, 21.097], [7.243, 6.609, 25.184], [1.782, 6.943, 19.567], [7.222, 6.265, 21.465], [5.49, 1.462, 24.631], [1.648, 9.846, 19.419], [9.283, 4.266, 20.375], [6.294, 8.875, 19.609], [8.155, 3.578, 18.026], [3.608, 1.254, 18.658], [3.733, 0.127, 24.463], [7.234, 0.126, 24.475], [5.49, 7.863, 25.05], [3.792, 8.828, 21.224], [3.757, 3.597, 22.055], [5.96, 2.552, 16.202], [3.015, 6.277, 13.693], [3.745, 9.049, 25.766], [9.386, 7.018, 19.481], [8.993, 1.458, 24.647], [0.097, 0.321, 20.556], [2.132, 4.318, 17.218], [5.164, 6.142, 17.288], [3.753, 5.421, 23.447], [3.711, 6.163, 21.521], [1.992, 1.462, 24.629], [7.238, 3.478, 22.211], [1.981, 6.955, 23.25], [7.698, 3.222, 19.943], [3.678, 1.121, 22.722], [8.793, 1.631, 20.845], [4.812, 10.419, 15.795], [1.984, 2.483, 22.793], [5.503, 4.435, 23.944], [0.35, 5.328, 17.66], [0.232, 0.124, 24.474], [5.483, 6.954, 23.244], [3.742, 6.607, 25.187], [5.657, 3.635, 19.85], [0.238, 9.044, 25.775], [2.495, 3.232, 12.436], [7.173, 0.049, 20.708], [7.232, 9.047, 25.775], [0.305, 8.911, 21.541], [2.002, 4.432, 23.945], [0.243, 6.603, 25.193], [7.261, 0.997, 22.685], [7.258, 5.419, 23.446], [0.265, 3.502, 22.448], [7.267, 8.823, 21.856], [1.805, 1.538, 20.909], [5.491, 9.527, 23.914], [1.898, 2.843, 14.256], [8.91, 9.598, 19.924], [0.234, 5.362, 19.741], [9.002, 7.8, 21.341], [5.484, 2.369, 22.756], [1.989, 7.858, 25.055], [2.028, 4.244, 19.378], [7.007, 1.362, 18.947], [0.097, 0.969, 22.635], [8.995, 6.951, 23.248], [8.986, 9.522, 23.929], [2.021, 7.796, 21.321], [1.005, 7.407, 14.831], [4.094, 4.359, 17.905], [6.287, 8.511, 14.576], [8.755, 8.777, 14.557], [8.693, 3.063, 15.335], [7.086, 6.38, 17.56], [7.895, 8.201, 18.293], [5.456, 1.142, 21.02], [1.74, 9.924, 16.547], [3.038, 9.943, 14.951], [5.031, 7.474, 12.928], [9.692, 8.109, 10.517], [2.786, 6.254, 16.486], [5.25, 2.331, 18.111], [1.997, 4.484, 10.996], [5.731, 5.099, 15.536], [10.401, 1.109, 18.579], [8.426, 1.39, 17.071], [3.579, 5.777, 10.869], [2.69, 1.098, 13.904], [3.56, 1.008, 11.607], [1.512, 7.761, 12.753], [4.902, 8.009, 16.727], [0.959, 7.921, 17.617], [8.312, 7.005, 13.072], [6.578, 3.077, 10.838], [1.604, 2.474, 16.665], [4.966, 6.375, 19.382], [8.686, 5.118, 16.433], [3.546, 0.339, 20.618]]}, "structure_after_r2SCAN": {"cell_angstrom": [10.5, 10.5, 31.0], "elements": "Si O Si O O O O Si Si Si O Si Si O O O O O Si O O O Si Si O O Si O O Si Si O Si O O O O O Si O O Si O O O O O Si Si O O O O Si Si O O O O O O Si Si O O O O Si O Si O O O Hf Hf O Hf Hf O Hf Hf O O O O O O O O O Hf Hf Hf O O O O O O O Hf Hf Hf Hf O O O O Hf O O O Hf O O Hf O O O O O Hf O O O O O Hf O O O O Hf O Hf Hf Hf Hf O O O O O Hf O O O La O O In O O In La O O In In O O La O O La In O La O O O O La In", "tags": "111110010000110110011101010101100001001110000101001011000001110010111011222111211211211111222111121211121212111112122212112122121112111112111221111111111111111111111111111111", "positions_angstrom": [[6.415, 7.046, 9.677], [8.972, 7.463, 16.466], [8.822, 1.777, 13.864], [3.317, 3.203, 15.072], [7.177, 0.471, 9.929], [4.228, 0.771, 6.172], [3.615, 0.023, 8.526], [10.081, 6.433, 10.235], [8.544, 1.323, 6.288], [1.654, 8.799, 6.792], [7.317, 7.693, 6.269], [6.32, 3.353, 6.324], [6.684, 2.995, 12.297], [4.832, 7.167, 9.342], [10.498, 6.438, 8.713], [5.32, 4.669, 9.112], [5.366, 2.875, 13.302], [3.289, 8.769, 6.623], [4.272, 9.977, 7.141], [6.834, 8.523, 9.99], [-0.029, 9.201, 12.62], [7.392, 4.396, 12.724], [1.027, 1.058, 6.003], [5.524, 3.067, 9.325], [3.034, 5.487, 8.189], [2.944, 8.689, 12.859], [7.544, 6.204, 6.912], [8.954, 5.352, 10.687], [8.376, 9.32, 8.152], [5.495, 8.747, 15.65], [1.831, 5.847, 14.785], [3.107, 3.1, 7.298], [0.102, 6.146, 7.133], [7.594, 2.522, 5.739], [7.888, 10.376, 5.872], [6.837, 9.227, 16.472], [9.104, 5.886, 6.605], [1.35, 9.315, 8.334], [4.927, 3.192, 14.901], [9.688, -0.034, 10.18], [0.851, 6.13, 11.225], [2.081, 4.222, 7.833], [1.308, 1.248, 7.609], [0.946, 4.78, 6.826], [2.177, 1.953, 5.225], [8.765, 0.328, 14.614], [8.712, 1.345, 7.932], [6.74, 9.796, 10.97], [7.343, 9.203, 6.872], [6.665, 4.953, 6.331], [-0.236, 2.154, 13.317], [1.139, 9.95, 5.745], [8.023, 9.525, 11.987], [4.12, 5.704, 9.34], [8.544, 0.18, 9.056], [5.803, 9.532, 7.264], [6.145, 2.661, 7.802], [0.892, 7.412, 6.484], [7.179, 6.339, 8.49], [0.993, 4.454, 14.864], [1.318, 3.768, 9.173], [9.527, 9.337, 11.327], [2.012, 0.276, 8.72], [4.918, 3.121, 5.487], [7.694, 1.796, 12.68], [10.025, 1.533, 5.643], [1.805, 0.614, 10.248], [7.954, 5.682, 11.932], [4.182, 2.405, 9.848], [3.613, 2.255, 5.998], [6.607, 6.304, 11.156], [5.358, 9.808, 11.732], [1.448, 8.959, 23.574], [8.454, 7.288, 24.704], [-0.286, 4.851, 23.096], [-0.205, 5.721, 21.248], [8.495, 1.953, 22.534], [3.446, 4.209, 19.752], [8.463, 3.862, 23.602], [1.238, 0.496, 17.584], [5.137, 7.06, 20.759], [6.704, 6.043, 24.832], [1.276, 6.445, 19.251], [6.664, 5.697, 21.117], [4.952, 0.895, 24.278], [1.133, 9.405, 19.028], [8.828, 3.749, 20.124], [5.752, 8.442, 19.281], [7.635, 3.257, 17.75], [3.11, 0.797, 18.306], [3.195, -0.44, 24.111], [6.696, -0.441, 24.123], [4.951, 7.296, 24.698], [3.263, 8.299, 20.897], [3.224, 3.046, 21.712], [5.594, 2.095, 15.928], [2.812, 6.021, 13.532], [3.206, 8.482, 25.414], [8.872, 6.516, 19.183], [8.454, 0.892, 24.294], [-0.432, -0.163, 20.198], [1.703, 3.932, 16.928], [4.721, 5.759, 17.027], [3.214, 4.854, 23.094], [3.15, 5.629, 21.195], [1.453, 0.896, 24.276], [6.706, 2.926, 21.893], [1.443, 6.389, 22.898], [7.202, 2.796, 19.64], [3.14, 0.55, 22.37], [8.284, 1.133, 20.522], [4.56, 10.022, 15.39], [1.452, 1.928, 22.454], [4.964, 3.868, 23.591], [-0.11, 4.909, 17.314], [-0.307, -0.442, 24.121], [4.945, 6.388, 22.892], [3.204, 6.041, 24.835], [5.154, 3.159, 19.592], [-0.3, 8.478, 25.423], [2.404, 3.039, 12.36], [6.637, -0.429, 20.353], [6.694, 8.48, 25.423], [-0.197, 8.399, 21.176], [1.463, 3.866, 23.593], [-0.296, 6.037, 24.841], [6.713, 0.439, 22.334], [6.719, 4.852, 23.094], [-0.263, 2.932, 22.137], [6.772, 8.289, 21.499], [1.282, 1.036, 20.544], [4.953, 8.96, 23.562], [1.58, 2.521, 14.04], [8.401, 9.117, 19.577], [-0.297, 4.879, 19.38], [8.516, 7.286, 21.025], [4.947, 1.819, 22.411], [1.45, 7.291, 24.703], [1.528, 3.769, 19.046], [6.521, 0.95, 18.651], [-0.426, 0.407, 22.285], [8.457, 6.384, 22.896], [8.448, 8.955, 23.577], [1.511, 7.252, 21.017], [0.825, 7.148, 14.7], [3.663, 3.899, 17.634], [6.1, 8.062, 14.273], [8.542, 8.518, 14.391], [8.389, 2.799, 15.062], [6.621, 6.06, 17.339], [7.474, 7.838, 18.007], [4.905, 0.611, 20.659], [1.301, 9.587, 16.218], [2.7, 9.626, 14.718], [4.675, 7.238, 12.591], [9.577, 7.913, 10.571], [2.477, 5.866, 16.315], [4.762, 1.886, 17.81], [1.997, 4.317, 10.947], [5.471, 4.669, 15.388], [9.873, 0.692, 18.242], [7.915, 1.104, 16.733], [3.581, 5.636, 10.864], [2.397, 0.802, 13.698], [3.549, 0.946, 11.548], [1.239, 7.57, 12.64], [4.54, 7.614, 16.335], [0.59, 7.527, 17.322], [8.585, 6.623, 13.049], [6.486, 3.005, 10.697], [1.186, 2.107, 16.317], [4.447, 5.918, 19.085], [8.184, 4.86, 16.106], [3.012, -0.199, 20.233]]}, "run_times": ["melt and quench of 2 cells with the learned potential PET-MAD, 64 runs (174 atoms): 2,218 to 4,965 s each on 4 vCPUs (AMD EPYC, Intel Xeon).", "r²SCAN relaxation, 128 runs (174 atoms): 149 to 1,180 s each on 16 vCPUs (AMD EPYC, Intel Xeon).", "HSE06 single point, 4 runs (174 atoms): 470 to 795 s each on 16 vCPUs (AMD EPYC, Intel Xeon)."]}